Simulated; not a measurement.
{"formula": "Bi2FeTiO6", "space_group": "P1", "property": "dielectric response", "method": {"name": "r²SCAN+U (U = 2.5 eV on Fe and 1.4 eV on Ti) finite displacements for the vibrations and the Born charges, by forces and Berry phases, and HSE06 perturbation theory for the electronic permittivity, at 0 K, in its magnetic order", "program": "dft", "known_error": "In our tests of this method on magnetic insulators in which HSE06 gave a value, most of them with a U, the electronic permittivity was typically 5% from the measured one (12 crystals, whose mean errors reached 10%), and the static one typically 7% (15, many measured at room temperature, whose mean errors reached 21%)."}, "notes": ["Perturbation theory here doesn't take r²SCAN with spin, so the electronic permittivity is HSE06's, on the same structure.", "r²SCAN can greatly overstate the polar distortion of a salt of Pb or Bi, and the frequencies and the static permittivity may then be well off.", "The indices and the reflectance, at normal incidence, hold well below the gap and above the vibrations, and the polarisability is by Clausius and Mossotti's relation. A single permittivity is a mean over directions, and the single index and the reflectance follow from the mean electronic permittivity. The principal indices are listed lowest first, and the birefringence is their spread.", "Tensors have x along a and y in the plane of a and b, and a Born tensor is that of the atom at its site's listed position, with a row for each direction of the field. An element's sites are numbered in the structure's order.", "The listed frequencies are harmonic, at Γ and transverse, with each degenerate set given once. Stability away from Γ wasn't calculated.", "The static permittivity is for a cell that keeps its shape, so it leaves out any part from a piezoelectric strain.", "The values leave out spin–orbit coupling.", "The remaining notes are on the crystal's structure and ground state.", "In our tests on oxides, the gap in r²SCAN with a U missed measured ones by 0.5 eV on average, and was about as often too wide as too narrow.", "With spin–orbit coupling a gap in r²SCAN+U is usually too narrow, so it needn't be nearer the real one than the gap without.", "r²SCAN+U can choose the wrong magnetic order, or give one to a crystal that really has none.", "With a U, an order of the d orbitals can distort a crystal far more than it really does."], "caution": "The crystal's structure or ground state is in some doubt; see the notes after the results.", "values": {"static_permittivity": 41.1, "electronic_permittivity": 5.81, "ionic_permittivity": 35.3, "refractive_index": 2.41, "principal_refractive_indices": [2.347, 2.426, 2.455], "birefringence": 0.109, "reflectance_below_the_gap": 0.171, "electronic_polarisability_Å3_per_formula_unit": 19.0, "static_permittivity_tensor": [[53.0, -3.6, -2.5], [-3.6, 43.1, 3.5], [-2.5, 3.5, 27.2]], "electronic_permittivity_tensor": [[6.02, 0.03, -0.01], [0.03, 5.89, -0.01], [-0.01, -0.01, 5.51]], "born_charges_e": [{"site": "Bi1", "mean": 4.81, "tensor": [[5.27, -0.37, 0.05], [0.23, 5.14, 0.03], [0.12, 0.09, 4.02]]}, {"site": "Bi2", "mean": 4.47, "tensor": [[4.52, 0.31, -0.09], [0, 4.21, -0.07], [-0.14, -0.1, 4.67]]}, {"site": "Fe", "mean": 2.63, "tensor": [[2.83, -0.04, -0.22], [-0.25, 2.7, 0.14], [-0.21, 0.06, 2.35]]}, {"site": "Ti", "mean": 5.13, "tensor": [[5.51, 0.47, -0.11], [-0.3, 5.29, -0.14], [-0.15, -0.09, 4.59]]}, {"site": "O1", "mean": -2.78, "tensor": [[-2.44, 0.22, 0.4], [0.67, -3.11, 0.34], [0.48, 0.26, -2.78]]}, {"site": "O2", "mean": -2.95, "tensor": [[-2.46, -0.29, 0.79], [-0.46, -3.91, 0.4], [0.92, 0.63, -2.47]]}, {"site": "O3", "mean": -2.9, "tensor": [[-3.31, 0.87, -0.05], [0.7, -2.83, -0.83], [0.08, -0.87, -2.55]]}, {"site": "O4", "mean": -2.75, "tensor": [[-2.74, -0.67, -0.51], [-0.4, -2.78, 0.06], [-0.61, 0.25, -2.73]]}, {"site": "O5", "mean": -2.91, "tensor": [[-3.89, -0.67, -0.52], [-0.68, -2.42, 0.55], [-0.65, 0.46, -2.42]]}, {"site": "O6", "mean": -2.76, "tensor": [[-3.31, 0.17, 0.26], [0.49, -2.29, -0.47], [0.16, -0.69, -2.68]]}], "infrared_active_frequencies_cm-1": [76, 84, 99, 125, 147, 158, 197, 218, 228, 239, 250, 268, 282, 288, 313, 330, 350, 376, 387, 394, 447, 455, 473, 508, 517, 545, 682], "permittivity_that_each_adds": [4.22, 2.2, 0.35, 6.86, 5.6, 1.52, 2.94, 1.8, 2.52, 0.19, 0.48, 0.74, 0.53, 0.44, 0.88, 0.8, 0.32, 1.11, 0.19, 0.11, 0.17, 0.1, 0.08, 0.42, 0.57, 0.12, 0.01], "other_optical_frequencies_cm-1": [], "highest_polar_longitudinal_frequency_cm-1": 692}, "structure": {"cell": {"a": 5.575, "b": 5.648, "c": 5.658, "alpha": 92.71, "beta": 118.37, "gamma": 118.22}, "sites": [["Bi", "1a", 0, 0, 0], ["Bi", "1a", 0.0176, 0.5134, 0.508], ["Fe", "1a", 0.4565, 0.2314, 0.674], ["Ti", "1a", 0.4457, 0.7281, 0.164], ["O", "1a", 0.3072, 0.3964, 0.8501], ["O", "1a", 0.3477, 0.4745, 0.3561], ["O", "1a", 0.47, 0.0343, 0.3543], ["O", "1a", 0.4699, 0.9193, 0.8536], ["O", "1a", 0.901, 0.8903, 0.3372], ["O", "1a", 0.9512, 0.5729, 0.8694]], "relaxed_in": "r²SCAN+U (U = 2.5 eV on Fe and 1.4 eV on Ti)", "starting_structure": "a calculated one from the Materials Project"}, "ground_state": {"method": "r²SCAN+U", "program": "dft", "energy_above_hull_meV_per_atom": 39, "magnetic_order": "antiferromagnetic"}, "notes_on_the_results": {"notes": ["Of the 35.3 that the ions add to the mean permittivity, 6.86 comes from the vibration at 125 cm⁻¹ (kinetic energy 41% O, 37% Bi, 11% Fe and 10% Ti), 5.60 from that at 147 cm⁻¹ (42% O, 36% Bi, 12% Fe and 11% Ti) and 4.22 from that at 76 cm⁻¹ (86% Bi). The polar vibrations' mean frequency, weighted by what each adds and taken over inverse squares, is 131 cm⁻¹.", "The lowest optical vibration's kinetic energy is 86% Bi, and the highest one's 98% O.", "For comparison, the crystal was relaxed again and calculated wholly in PBEsol, with a U of 3.5 eV on Fe. Its volume there is 2.3% smaller. Its gap on the k-mesh is then 1.80 eV. That gives a mean electronic permittivity of 7.21 and a static one of 43.0, with the lowest vibration at 84 cm⁻¹. That relaxation, and any run in PBEsol with phonons or Berry phases, count in this record's times, but not in its values.", "The remaining notes are on the crystal's structure and ground state.", "The crystal's relaxation began in space group R3 with 10 atoms in the primitive cell, and didn't keep that symmetry."]}, "run_times": {"this_property": ["r²SCAN+U finite-difference Γ-point phonons with their ground state (20 atoms, 60 k-points, spin-polarised): 68 min on 16 vCPUs (Intel Xeon).", "r²SCAN+U single point with Berry-phase polarisation, 61 runs (20 atoms, 100 k-points, spin-polarised): 29 s to 2.6 min each on 16 vCPUs, summing to 70 min.", "HSE06 single point (20 atoms, 3×3×3 k-mesh, spin-polarised): 11 min on 16 vCPUs (Intel Xeon).", "HSE06 DFPT permittivity and Born charges with their ground state (20 atoms, 3×3×3 k-mesh, further k-points of its own for the field's response, spin-polarised): 8.6 min on 32 vCPUs (Intel Xeon).", "PBEsol+U single point, 4 runs (20 atoms, spin-polarised): from 11 s (24 k-points, light settings) to 31 s (36 k-points) on 4 vCPUs, summing to 78 s.", "PBEsol+U single point (20 atoms, 150 k-points, spin-polarised): 32 s on 16 vCPUs (AMD EPYC).", "PBEsol+U search for the lowest filling of the orbitals, 2 runs (20 atoms, 12 k-points, spin-polarised, light settings): 13 to 40 s each on 4 vCPUs.", "PBEsol+U relaxation (20 atoms, 36 k-points, spin-polarised, 7 steps): 20 s on 16 vCPUs (AMD EPYC).", "PBEsol+U single point with band energies, 2 runs (20 atoms, 150 k-points, spin-polarised): 42 s (bands at 74 k-points) and 51 s (bands at 146 k-points) on 16 vCPUs (AMD EPYC).", "PBEsol+U DFPT Γ-point phonons, permittivity and Born charges with their ground state (20 atoms, 64 k-points, 672-point k-mesh for the field's response in a reduced basis, spin-polarised): 79 min on 32 vCPUs (Intel Xeon).", "Together these used 87 vCPU-hours."]}}